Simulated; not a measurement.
{"fragment": "SiClN(C(CH3)(NCH3))(CH3)", "formula": "SiC4H9N2Cl", "face": "CsCl-type RuSi(110)", "about": "Part of a network of reactions for the thermal atomic layer deposition of RuSi on itself. The slab was cut from the crystal at rev-vdW-DF2's lattice (a = 2.931 Å), and is 6.3 Å thick, with its lowest 50% of atoms held and Ru and Si outermost. In rev-vdW-DF2 it had the lowest surface energy of 8 endings of 5 low-index faces that aren't polar, each in its smallest cell, at chemical potentials midway between those of the film's equilibria with its two neighbouring solids. In rev-vdW-DF2's tests of this slab with Cl, CO and an adatom, a finer k-mesh than the energies' moved an energy of adsorption by up to 0.03 eV (1.5%), a wider cell (where the site was the same) by 0.02 eV (1.1%), and more held layers by 0.04 eV (2.2%), where the percentages are of those energies' mean size. The film is taken to be this form of the crystal, though it may grow in another, or be amorphous.", "method": "Plane-wave PAW DFT. rev-vdW-DF2 made the structures and vibrations, from starts that learned potentials proposed, and r²SCAN+rVV10, optB88-vdW and RPBE are single points on those structures. optB88-vdW is close kin to rev-vdW-DF2, so their agreement shows little, and RPBE has no dispersion, so it binds large fragments too weakly. A star marks what is adsorbed. Each fragment is alone in its cell on a clean face, where a film that grows is crowded and rough. Energies are electronic, with no zero-point energy unless they say so. The slab is Ru32Si32, with its lowest 32 atoms held, in a cell of 0.97 nm² by 25 Å, with a dipole correction. Its k-mesh is 2×2 shifted for structures and 3×3 for energies, which are extrapolated from a Gaussian smearing of 0.2 eV. Each energy had a search for lower electronic states. rev-vdW-DF2's also tested for a magnet, and the other methods have spin only where it found one. Free molecules and solids were relaxed in rev-vdW-DF2 too, in cells and meshes of their own, and each method has one cutoff for them and the slab. Atoms count as bonded within 1.22 times the sum of their covalent radii plus 0.1 Å, and hollows of different stacking aren't told apart. Wavenumbers are with the slab held still, so by the reduced mass the stretch of a bond to one of its atoms is too low, by up to about half where that atom is much the lighter.", "search": "The learned potential PET-MAD relaxed 112 starts, which were made by docking it at random sites. It then tried 96 changes to the lowest. Another learned potential relaxed 144 more starts. DFT relaxed 5 of the proposed structures.", "known_errors": ["Against 9 binding energies of H, O and small molecules on Ru, Rh and Ir, derived from measurements, the mean absolute error was 0.33 eV (29% of the mean size) in rev-vdW-DF2, 0.49 (43%) in r²SCAN+rVV10, 0.33 (29%) in optB88-vdW and 0.29 (25%) in RPBE. In rev-vdW-DF2, all of them were too strong. RPBE's error is mostly that of NH₃ and two alkanes, which it binds too weakly or not at all. In rev-vdW-DF2, 7 differences between them of over 0.2 eV (0.61 on average) were 25% off, and 100% had the right sign. So rev-vdW-DF2 missed our pass mark (0.2 eV and 25%, with differences under 50% off and 85% right in sign). Trends between faces are barely tested. No measured case had a halogen, a precursor or a large ligand, or was on Mo or a compound.", "A random 75 early fragments were searched again, about three times as hard and from another seed. In rev-vdW-DF2 that found a state over 0.1 eV lower (3% of a mean formation energy) in 6 of them, by at most 0.8 eV. The larger ones among them had had about 50 to 65 starts on PET-MAD, where later ones have 112."], "first_starts_that_became_something_else_on_PET-MAD": {"[CH3][N]1[C]2([CH3])[N]([CH3])[Si]12[Cl]*": 11, "cyclo[C(CH3)(NCH3)N(CH3)SiCl]*": 3, "SiN(C(CH3)(NCH3))(CH3)* + Cl*": 2}, "formation_energy_eV": {"reaction": "4 CH4(g) + 2 NH3(g) + SiH4(g) + HCl(g) → SiClN(C(CH3)(NCH3))(CH3)* + 9 H2(g)", "rev-vdW-DF2": 1.3, "r²SCAN+rVV10": 1.84, "optB88-vdW": 1.13, "RPBE": 3.8, "range": "2.67 eV, 132% of their mean size (0.71 eV without RPBE)", "signs": "agree"}, "in_rev-vdW-DF2": {"bonded": "N to 1 Si; Si to 2 Ru and 1 Si", "bonds_to_the_slab_Å": {"N5–Si(s)": [1.9], "Si16–Ru(s)": [2.34, 2.42], "Si16–Si(s)": [2.78]}, "own_bonds_Å": {"C1–N5": 1.47, "N5–C6": 1.34, "C6–C7": 1.5, "C6–N11": 1.35, "N11–C12": 1.47, "N11–Si16": 1.85, "Si16–Cl17": 2.13}, "bader_charge_e": -0.07, "bader_charges_e": {"C1": 0.31, "N5": -1.36, "C6": 1.02, "C7": 0.02, "N11": -1.39, "C12": 0.31, "Si16": 1.52, "Cl17": -0.76}, "work_function_eV": {"clean": 5.14, "with_it": 3.83}, "d_band_centre_of_the_bonded_atoms_when_clean_eV": -1.33, "largest_move_of_a_slab_atom_Å": 0.72, "poses_and_their_eV_above_it_on_the_structures_mesh": [["N to 1 Si; Si to 2 Ru and 1 Si", 0.0], ["N to 1 Ru; N to 1 Si; Si to 2 Ru and 1 Si", 0.1], ["N to 1 Ru and 1 Si; C to 1 Si; N to 1 Ru; Si to 2 Ru and 1 Si", 0.24]], "structure_Å": "C1 0.00 0.00 3.20; H2 -1.00 0.45 3.06; H3 0.21 -0.15 4.27; H4 -0.01 -0.99 2.72; N5 1.06 0.80 2.56; C6 1.62 1.81 3.24; C7 0.92 2.40 4.43; H8 1.54 2.32 5.34; H9 0.75 3.47 4.24; H10 -0.05 1.93 4.62; N11 2.77 2.38 2.83; C12 3.22 3.61 3.51; H13 4.16 3.93 3.04; H14 2.50 4.42 3.38; H15 3.41 3.44 4.58; Si16 4.10 1.59 1.82; Cl17 5.24 0.86 3.47; Si(s) 1.14 0.58 0.67; Si(s) 2.57 2.84 -0.13; Ru(s) 3.50 0.37 -0.08; Ru(s) 5.13 2.76 -0.03"}, "run_times": ["a search for a fragment's poses with the learned potential PET-MAD (81 atoms): 548 s on 16 vCPUs (Intel Xeon).", "relaxations with a learned potential, and not DFT (81 atoms): 26 s on one shared H100.", "rev-vdW-DF2 relaxation of a slab, 6 runs (64 to 81 atoms): 22 to 278 s each on 16 vCPUs (AMD EPYC, Intel Xeon).", "rev-vdW-DF2 single point on a slab, with a search for lower electronic states, 4 runs (64 to 81 atoms): 13 to 193 s each on 16 vCPUs (AMD EPYC).", "r²SCAN+rVV10 single point on a slab, with a search for lower electronic states, 2 runs (64 to 81 atoms): 79 to 220 s each on 16 vCPUs (AMD EPYC, Intel Xeon).", "optB88-vdW single point on a slab, with a search for lower electronic states, 2 runs (64 to 81 atoms): 22 to 114 s each on 16 vCPUs (AMD EPYC, Intel Xeon).", "RPBE single point on a slab, with a search for lower electronic states, 2 runs (64 to 81 atoms): 19 to 50 s each on 16 vCPUs (AMD EPYC, Intel Xeon).", "rev-vdW-DF2 force constants of an adsorbate by finite differences in the DFT code, 3 runs (81 atoms): 315 to 632 s each on 16 vCPUs (AMD EPYC)."]}